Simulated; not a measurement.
{"formula": "Ce3NiGe2", "space_group": "Pnma", "property": "electric field gradients and quadrupole couplings", "method": {"name": "r²SCAN", "program": "our DFT code", "known_error": "In our tests on 74 crystals, none a known magnet or with a U, 83 quadrupole couplings lay typically 10% from the measured ones, but small ones can be far off, and in four salts with nearly degenerate d orbitals Fe's Mössbauer splittings were mostly 1.6 to 3 times too large."}, "notes": ["The gradients are for atoms at rest. Vzz is the tensor's principal value of largest size. A coupling is the size of eQVzz/h, for the isotope's tabulated quadrupole moment Q (Stone, IAEA, INDC(NDS)-0833, 2021). A site's number counts its element's sites in the structure's order.", "Spin–orbit coupling is left out, which can move the gradients at and beside Ce. In our tests it moved some heavy elements' by next to nothing, and Bi's in Bi₂Se₃ by over half.", "The gradient at Ni is less sure than the known error says. In our repeats of gradients over 0.3 × 10²¹ V/m² that passed our other checks, our DFT code's and VASP's sizes differed by over a quarter at 17 of 48 sites of Ni and 12 of 44 of Ir, against 4% of all others.", "The gradients are those of the magnetic state, whose order, uneven filling of the orbitals or slight distortion can give a site a gradient or an asymmetry that the structure's symmetry forbids. Where it makes a site's atoms differ, the largest is given. An NQR line leaves out the hyperfine field of that order, which would split it.", "The remaining notes are on the crystal's structure and ground state.", "r²SCAN leaves the 4f electron of trivalent Ce at the Fermi level, which can make an insulator a metal. A partly filled 4f shell has several states in r²SCAN, and a calculation can end in one that is up to 0.1 eV per atom above the lowest.", "r²SCAN can give a metal moments that are too large, or that the real one lacks, and can choose the wrong order."], "caution": "Some of these results are doubtful; see the notes after them.", "structure": {"cell": {"a": 11.859, "b": 4.259, "c": 11.662}, "sites": [["Ce", "4c", 0.0552, 0.25, 0.1266], ["Ce", "4c", 0.2166, 0.25, 0.8032], ["Ce", "4c", 0.3814, 0.25, 0.0563], ["Ni", "4c", 0.1273, 0.25, 0.3688], ["Ge", "4c", 0.3014, 0.25, 0.4965], ["Ge", "4c", 0.4754, 0.25, 0.8144]], "relaxed_in": "r²SCAN", "starting_structure": "a calculated one from the Materials Project"}, "values": {"sites": {"Ce1": {"Vzz_1e21_V_per_m2": null}, "Ce2": {"Vzz_1e21_V_per_m2": null}, "Ce3": {"Vzz_1e21_V_per_m2": null}, "Ni": {"Vzz_1e21_V_per_m2": 8.15, "asymmetry": 0.29, "isotope": "61Ni", "quadrupole_coupling_size_MHz": 31.9, "highest_NQR_line_MHz": 16.2}, "Ge1": {"Vzz_1e21_V_per_m2": -4.76, "asymmetry": 0.71, "Vzz_axis": "along b", "isotope": "73Ge", "quadrupole_coupling_size_MHz": 22.6, "highest_NQR_line_MHz": 3.61}, "Ge2": {"Vzz_1e21_V_per_m2": 3.35, "asymmetry": 0.23, "Vzz_axis": "along b", "isotope": "73Ge", "quadrupole_coupling_size_MHz": 15.9, "highest_NQR_line_MHz": 2.64}}}, "ground_state": {"method": "r²SCAN", "program": "our DFT code", "energy_above_hull_meV_per_atom": 0, "magnetic_order": "ferromagnetic"}, "notes_on_the_results": {"notes": ["In 10²¹ V/m², Vzz comes out as +8.0 (asymmetry 0.40) at Ce1, −7.07 (asymmetry 0.51) at Ce2 and +10.4 (asymmetry 0.22) at Ce3. That isn't given as a value, since the f shell may be partly filled, and this calculation can't be relied on for which of its orbitals are filled.", "By Löwdin's projections, Ge1's p orbital along the axis of Vzz holds 1.08 electrons, and the two across it 1.05 each on average; Ge2's p orbital along the axis of Vzz holds 1.05 electrons, and the two across it 1.08 each on average. These counts move charge from anions to cations, so they compare only between sites with like neighbours, and to about 0.03 electron. In our tests an imbalance of under 0.2 electron followed the gradient poorly.", "At Ni, a coarser mesh of k-points may change the gradient by up to a quarter, or by 0.04 × 10²¹ V/m² where it is small."]}, "run_times": {"this_property": ["Our DFT code, r²SCAN single point with electric field gradients, with its SCF unconverged, 2 runs (24 atoms, spin-polarised): 12 min (144 k-points) and 24 min (320 k-points) on 16 vCPUs (AMD EPYC).", "Our DFT code, r²SCAN single point with electric field gradients, 2 runs (24 atoms, spin-polarised): 15 min (144 k-points) and 30 min (320 k-points) on 32 vCPUs.", "Our DFT code, r²SCAN single point, with its SCF unconverged (24 atoms, 144 k-points, spin-polarised): 10 min on 16 vCPUs (AMD EPYC).", "Our DFT code, r²SCAN single point (24 atoms, 144 k-points, spin-polarised): 31 min on 32 vCPUs (AMD EPYC).", "Together these used 53 vCPU-hours."]}}